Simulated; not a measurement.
{"formula": "RbGeBr3", "space_group": "R3m", "property": "effective masses", "method": {"name": "r²SCAN+rVV10 without spin–orbit coupling or phonons, as the bare bands' conductivity masses, averaged over each edge's carriers at 300 K", "program": "The DFT code and BoltzTraP2 26.3.1", "known_error": "In our tests against HSE06 with spin–orbit coupling, r²SCAN's mean masses were 8% off for the electrons of 12 semiconductors and 13% off for the holes of nine, which were mostly too light."}, "notes": ["A carrier's mass is the harmonic mean over directions.", "The distance to the next band is the least at one k-point, among the states within 0.1 eV of the edge.", "Coordinates of k are in the reciprocal axes of the conventional cell."], "caution": "The crystal's structure or ground state is in some doubt; see the notes after the results.", "structure": {"cell": {"a": 7.724, "c": 9.771}, "sites": [["Rb", "3a", 0, 0, 0], ["Ge", "3a", 0, 0, 0.4864], ["Br", "9b", 0.1628, 0.8372, 0.3494]], "relaxed_in": "r²SCAN+rVV10", "starting_structure": "a calculated one from the Materials Cloud three-dimensional crystals database, as copied in the data set Massive Atomic Diversity"}, "values": {"electron_mass_mₑ": 0.29, "electron_masses_by_direction_mₑ": {"in the ab plane": 0.35, "along c": 0.22}, "electron_density_of_states_mass_mₑ": 0.3, "effective_density_of_conduction_states_at_300_K_per_cm3": 4.1e+18, "conduction_bottom_at": "zone-boundary point k = (0, 0, 1.5)", "distance_to_the_next_conduction_band_eV": 0.05, "hole_mass_mₑ": 0.11, "hole_masses_by_direction_mₑ": {"in the ab plane": 0.12, "along c": 0.099}, "hole_density_of_states_mass_mₑ": 0.1, "effective_density_of_valence_states_at_300_K_per_cm3": 8.2e+17, "valence_top_at": "zone-boundary point k = (0, 0, 1.5)", "distance_to_the_next_valence_band_eV": 2.32}, "ground_state": {"method": "r²SCAN+rVV10", "program": "dft", "energy_above_hull_meV_per_atom": 20, "magnetic_order": "none"}, "notes_on_the_results": {"notes": ["The remaining notes are on the crystal's structure and ground state.", "The crystal lies 20 meV per atom above another structure of this formula, one built by analogy with a form of RbGeI₃, in space group P2_12_12_1.", "Another structure of this formula, a measured one (COD 1541040) in space group Pna2_1, lies 16 meV per atom below the crystal.", "At its size, the gap in r²SCAN+rVV10 is typically 20 to 40% too narrow, by our tests, and can be under half the real one."]}, "run_times": {"this_property": ["r²SCAN+rVV10 single point with band energies (5 atoms, 128 k-points, bands at 58 k-points): 12 s on 4 vCPUs (AMD EPYC).", "r²SCAN+rVV10 single point with band energies, 5 runs (5 atoms, 128 k-points): from 7 s (bands at 251 k-points) to 8 s (bands at 320 k-points) on 16 vCPUs (AMD EPYC), summing to 39 s.", "BoltzTraP2, band interpolation and Boltzmann transport (5 atoms, 4 bands, 743 irreducible k-points): 32 s on 4 vCPUs (AMD EPYC).", "Together these used 13 vCPU-minutes."]}}